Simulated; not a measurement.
{"material": "amorphous Zr₀.₉Hf₀.₁O₁.₇₁N₀.₁₉ on AlGaAs₂", "family": "amorphous insulators on silicon, germanium and other cubic channels", "design": {"channel": "AlGaAs2", "host": "Zr", "guest": "Hf", "share": 0.1, "nitrogen": 0.1}, "what": "one cell of amorphous Zr₀.₉Hf₀.₁O₁.₇₁N₀.₁₉", "formula": "Hf3Zr31N6O59", "method": "Quenched from the melt with the learned potential PET-MAD, which also gave the vibrations, and relaxed with its cell in r²SCAN (our DFT code). The gap with vibrations is from one snapshot, so its difference from the gap at rest is noisy. A gap is at Γ. It passes over one filled level for every 20 anions, and up to as many empty ones that are spread over fewer than ten atoms. The optical permittivity is from r²SCAN in VASP.", "check_against_measurements": {"summary": "This method failed its check, against internal photoemission from one group on 12 channels and photoemission from seven groups on silicon. Between channels, a change in the insulator's conduction edge over the channel's valence edge was 0.68 eV off (root mean square), where 0.5 was allowed and predicting no change gives 0.70. A change of insulator was 0.69 eV off for electrons, against 0.64, and 0.87 for holes, against 0.92. Without silica, both were about twice as far off as predicting no change. Against internal photoemission, the conduction edges of insulators other than silica lay 0.5 eV too low on silicon, on average, and 0.5 eV too high on germanium. Barriers for holes were 0.7 eV too high on average, and Al₂O₃'s and HfO₂'s on silicon 0.9 to 2.3 eV too high. Nine of the alloy channels weren't compared, SiGe among them. The channel's gap, which the barrier for electrons subtracts, is unchecked, as are the density, the permittivity and the bonds.", "properties": {}}, "caveats": ["By our own rule, a cell is partly crystallised if its cations' strongest Bragg peak is over half a perfect crystal's. Glassy ones have 0.15 to 0.4 of it, and some lie between.", "The hybrid's gaps of these glasses can miss those of real films by about 2 eV either way. Silica's is 9.9 eV against a measured 8.9 (Afanas'ev and Stesmans, 2000)."], "quench_ps": 13.8, "partly_crystallised": false, "density_g_cm3": 5.499, "optical_permittivity_zz": 4.771, "gap_ev": {"r2scan": 3.595, "hse06": 4.473, "dielectric_dependent_pbe0": 4.896, "dielectric_dependent_pbe0_with_vibrations": 4.831}, "cations": {"Hf": {"anions_around": 6.0, "median_bond_angstrom": 2.097}, "Zr": {"anions_around": 6.29, "median_bond_angstrom": 2.14}}, "largest_force_left_ev_angstrom": 0.046, "structure_from_learned_potential": {"lattice_angstrom": [[10.991, 0.0, 0.0], [0.0, 10.991, 0.0], [0.0, 0.0, 10.991]], "sites_fractional": [["O", 0.689, 0.5828, 0.3646], ["Zr", 0.0479, 0.2164, 0.6347], ["N", 0.2035, 0.4161, 0.2942], ["O", 0.7495, 0.4617, 0.6081], ["Zr", 0.8195, 0.1819, 0.3796], ["Zr", 0.4949, 0.6631, 0.8051], ["N", 0.7674, 0.0403, 0.2628], ["Zr", 0.1084, 0.5657, 0.254], ["O", 0.9257, 0.0457, 0.4958], ["O", 0.3719, 0.8771, 0.0721], ["Zr", 0.0163, 0.1209, 0.0954], ["O", 0.0137, 0.4899, 0.1118], ["O", 0.9005, 0.1485, 0.7412], ["O", 0.5856, 0.1438, 0.3434], ["O", 0.1591, 0.0662, 0.6983], ["Zr", 0.156, 0.7198, 0.6763], ["Zr", 0.8256, 0.9064, 0.1399], ["Zr", 0.5786, 0.9304, 0.6498], ["O", 0.4649, 0.9411, 0.4872], ["Zr", 0.7869, 0.0323, 0.8591], ["O", 0.5106, 0.8546, 0.8211], ["O", 0.697, 0.924, 0.4969], ["O", 0.9545, 0.5544, 0.3644], ["Hf", 0.3542, 0.7871, 0.4322], ["N", 0.2589, 0.6626, 0.3324], ["O", 0.4256, 0.0477, 0.6879], ["O", 0.8189, 0.6839, 0.5332], ["O", 0.6643, 0.3055, 0.818], ["O", 0.9065, 0.7213, 0.1623], ["Zr", 0.6228, 0.5914, 0.547], ["O", 0.535, 0.411, 0.4028], ["O", 0.1419, 0.1544, 0.4827], ["Zr", 0.9235, 0.4977, 0.544], ["N", 0.4441, 0.5196, 0.2009], ["N", 0.5778, 0.3389, 0.0788], ["O", 0.714, 0.8888, 0.9916], ["O", 0.8566, 0.4332, 0.9279], ["O", 0.4059, 0.0766, 0.9368], ["O", 0.0242, 0.8519, 0.678], ["Zr", 0.2146, 0.236, 0.3274], ["Zr", 0.5057, 0.1802, 0.8139], ["Zr", 0.6622, 0.1656, 0.1411], ["Hf", 0.8317, 0.6963, 0.337], ["O", 0.0004, 0.949, 0.1801], ["O", 0.948, 0.9568, 0.9225], ["O", 0.6483, 0.6009, 0.8708], ["Zr", 0.1043, 0.9564, 0.8381], ["O", 0.3352, 0.2405, 0.1529], ["Zr", 0.5973, 0.9527, 0.3345], ["Zr", 0.7751, 0.2843, 0.6788], ["O", 0.949, 0.8325, 0.3977], ["O", 0.746, 0.3028, 0.2578], ["O", 0.1913, 0.6716, 0.1103], ["O", 0.3576, 0.1627, 0.4288], ["O", 0.9499, 0.3773, 0.7096], ["O", 0.2197, 0.4414, 0.9619], ["O", 0.6548, 0.0944, 0.7219], ["Zr", 0.0489, 0.3966, 0.8763], ["Zr", 0.3732, 0.7009, 0.1582], ["O", 0.3174, 0.3983, 0.5219], ["O", 0.4703, 0.2733, 0.6537], ["O", 0.4535, 0.6367, 0.4723], ["Hf", 0.3604, 0.5044, 0.3757], ["O", 0.9331, 0.3068, 0.5015], ["O", 0.4212, 0.3423, 0.8739], ["O", 0.2863, 0.5929, 0.7506], ["O", 0.7342, 0.5405, 0.1054], ["Zr", 0.0481, 0.9912, 0.3573], ["Zr", 0.291, 0.0343, 0.5589], ["O", 0.7009, 0.2271, 0.5241], ["O", 0.504, 0.5191, 0.6819], ["O", 0.9932, 0.1773, 0.2808], ["O", 0.1843, 0.0805, 0.2273], ["O", 0.7099, 0.8151, 0.2579], ["Zr", 0.6285, 0.4556, 0.2324], ["O", 0.8317, 0.1092, 0.0517], ["Zr", 0.3181, 0.0561, 0.097], ["O", 0.4611, 0.8181, 0.2845], ["Zr", 0.2239, 0.6245, 0.9365], ["O", 0.2874, 0.8206, 0.6068], ["O", 0.1658, 0.0431, 0.9923], ["O", 0.7695, 0.8995, 0.7289], ["O", 0.0385, 0.2533, 0.9777], ["O", 0.6285, 0.099, 0.9489], ["Zr", 0.9037, 0.5905, 0.0284], ["Zr", 0.3876, 0.3917, 0.0592], ["Zr", 0.8665, 0.8749, 0.5721], ["Zr", 0.6766, 0.4401, 0.9441], ["O", 0.186, 0.796, 0.8502], ["Zr", 0.5156, 0.2502, 0.4759], ["O", 0.1703, 0.3235, 0.7325], ["O", 0.5271, 0.0305, 0.1548], ["O", 0.0697, 0.5846, 0.5959], ["O", 0.5877, 0.7401, 0.6422], ["O", 0.0338, 0.5924, 0.885], ["Zr", 0.531, 0.9319, 0.9843], ["O", 0.2131, 0.9281, 0.4189], ["Zr", 0.3452, 0.4118, 0.6997], ["N", 0.4074, 0.637, 0.9764]]}, "structure_after_r2scan": {"lattice_angstrom": [[10.895, 0.0, 0.014], [0.0, 10.984, 0.127], [0.014, 0.127, 11.081]], "sites_fractional": [["O", 0.692, 0.5744, 0.3643], ["Zr", 0.0552, 0.2168, 0.6431], ["N", 0.2053, 0.4129, 0.2958], ["O", 0.7481, 0.4537, 0.6057], ["Zr", 0.8222, 0.1793, 0.3765], ["Zr", 0.4929, 0.6726, 0.7997], ["N", 0.7687, 0.0423, 0.2596], ["Zr", 0.1086, 0.5629, 0.2554], ["O", 0.9234, 0.0385, 0.4882], ["O", 0.3619, 0.8839, 0.0781], ["Zr", 0.0106, 0.1302, 0.1006], ["O", 0.013, 0.4961, 0.1116], ["O", 0.9091, 0.137, 0.7447], ["O", 0.5787, 0.1428, 0.3363], ["O", 0.1639, 0.0655, 0.7026], ["Zr", 0.1518, 0.7191, 0.6829], ["Zr", 0.8257, 0.9044, 0.1374], ["Zr", 0.5802, 0.9344, 0.645], ["O", 0.4621, 0.9407, 0.484], ["Zr", 0.7839, 0.0214, 0.8592], ["O", 0.5156, 0.8647, 0.8158], ["O", 0.6967, 0.9275, 0.4939], ["O", 0.9577, 0.5522, 0.3703], ["Hf", 0.3551, 0.7826, 0.4347], ["N", 0.2586, 0.6597, 0.3356], ["O", 0.4312, 0.0572, 0.6763], ["O", 0.8123, 0.6824, 0.5321], ["O", 0.6747, 0.304, 0.8204], ["O", 0.9061, 0.7226, 0.1638], ["Zr", 0.6256, 0.5923, 0.5487], ["O", 0.529, 0.3998, 0.3948], ["O", 0.139, 0.1492, 0.4869], ["Zr", 0.9238, 0.4914, 0.5478], ["N", 0.4437, 0.5196, 0.1956], ["N", 0.5797, 0.338, 0.0778], ["O", 0.7071, 0.8842, 0.9954], ["O", 0.8607, 0.446, 0.9241], ["O", 0.4012, 0.0758, 0.9308], ["O", 0.0224, 0.853, 0.6783], ["Zr", 0.2089, 0.2312, 0.3274], ["Zr", 0.5089, 0.1823, 0.8126], ["Zr", 0.6607, 0.1639, 0.1385], ["Hf", 0.8318, 0.6934, 0.3379], ["O", 0.999, 0.953, 0.1803], ["O", 0.9374, 0.9311, 0.9229], ["O", 0.6436, 0.6018, 0.8672], ["Zr", 0.0946, 0.9555, 0.8395], ["O", 0.3311, 0.239, 0.1512], ["Zr", 0.5944, 0.9534, 0.332], ["Zr", 0.7759, 0.2722, 0.6763], ["O", 0.9525, 0.8254, 0.3994], ["O", 0.7476, 0.301, 0.2546], ["O", 0.1937, 0.6713, 0.1129], ["O", 0.3534, 0.1668, 0.4331], ["O", 0.9481, 0.3698, 0.7147], ["O", 0.2275, 0.4479, 0.9637], ["O", 0.6616, 0.0996, 0.7194], ["Zr", 0.0514, 0.4045, 0.8762], ["Zr", 0.374, 0.7037, 0.1625], ["O", 0.3113, 0.4113, 0.5312], ["O", 0.479, 0.2835, 0.6538], ["O", 0.459, 0.6324, 0.4671], ["Hf", 0.3602, 0.5002, 0.3772], ["O", 0.9346, 0.3018, 0.5086], ["O", 0.4285, 0.343, 0.8755], ["O", 0.2935, 0.5992, 0.7575], ["O", 0.7342, 0.5412, 0.1004], ["Zr", 0.0496, 0.9842, 0.3561], ["Zr", 0.2882, 0.0302, 0.5586], ["O", 0.7039, 0.2199, 0.518], ["O", 0.5069, 0.5247, 0.6828], ["O", 0.9993, 0.1824, 0.2826], ["O", 0.1863, 0.0749, 0.2303], ["O", 0.7117, 0.8159, 0.2623], ["Zr", 0.6297, 0.4539, 0.2288], ["O", 0.8332, 0.1046, 0.0443], ["Zr", 0.3084, 0.0586, 0.0893], ["O", 0.4606, 0.8175, 0.2857], ["Zr", 0.2301, 0.6329, 0.9406], ["O", 0.2878, 0.8158, 0.6085], ["O", 0.1504, 0.0498, 0.9912], ["O", 0.7664, 0.8973, 0.7242], ["O", 0.0364, 0.2675, 0.9877], ["O", 0.6259, 0.0941, 0.9451], ["Zr", 0.9046, 0.598, 0.0258], ["Zr", 0.3875, 0.3878, 0.0615], ["Zr", 0.8652, 0.8728, 0.5689], ["Zr", 0.6786, 0.4415, 0.9398], ["O", 0.1864, 0.8021, 0.8512], ["Zr", 0.5176, 0.2421, 0.4768], ["O", 0.1736, 0.3261, 0.7401], ["O", 0.5286, 0.0279, 0.1512], ["O", 0.0644, 0.5835, 0.6078], ["O", 0.5827, 0.7449, 0.6373], ["O", 0.0411, 0.5999, 0.8828], ["Zr", 0.5226, 0.9273, 0.9837], ["O", 0.2122, 0.9233, 0.4214], ["Zr", 0.3502, 0.4168, 0.7037], ["N", 0.4119, 0.6675, 0.9759]]}, "run_times": ["r²SCAN and HSE06 on the channel's crystal in our DFT code (8 atoms): 41 s on 16 vCPUs (AMD EPYC).", "melt, quench and vibrations of the glass with PET-MAD, 6 runs (99 atoms): 1,771 to 2,598 s each on 4 vCPUs (AMD EPYC).", "r²SCAN relaxation of the glass in our DFT code, 6 runs (99 atoms): 144 to 706 s each on 16 vCPUs (AMD EPYC, Intel Xeon).", "levels of the glass in our DFT code, once with HSE06 and twice with dielectric-dependent PBE0, 6 runs (99 atoms): 232 to 446 s each on 16 vCPUs (AMD EPYC, Intel Xeon).", "melt and quench of the insulator on the channel with PET-MAD, 10 runs (227 atoms): 997 to 1,255 s each on 16 vCPUs (AMD EPYC).", "r²SCAN relaxation of the stack in our DFT code, 10 runs (227 atoms): 171 to 513 s each on 16 vCPUs (AMD EPYC, Intel Xeon)."]}